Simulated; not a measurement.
{"formula": "Mo3Te4Se2", "space_group": "P-6m2", "property": "Bader charges", "method": {"name": "r²SCAN+rVV10, with Bader's analysis of the density", "program": "our DFT code", "known_error": "In our tests on over 100 crystals, our DFT code's and VASP's mean charges of an element differed by 0.01 e in the median, and by about 0.3 e at most, in perchlorates, where our DFT code's match a calculation with all the electrons."}, "notes": ["Sites are numbered by element in the order of the structure's list, and are given only where an element's atoms differ by 0.05 e or more.", "A Bader charge is not an oxidation state: in a salt it's usually smaller, and in an alloy it also counts how the atoms share the space.", "Our own script averages the atoms' charges, and gives any maximum of the density on a bond between two like atoms of a non-metal or metalloid to those atoms.", "The values leave out spin–orbit coupling.", "The remaining notes are on the crystal's structure and ground state.", "With spin–orbit coupling a gap in r²SCAN+rVV10 is usually too narrow, so it needn't be nearer the real one than the gap without."], "caution": "The crystal's structure or ground state is in some doubt; see the notes after the results.", "values": {"mean_charges_e": {"Mo": 0.8, "Te": -0.32, "Se": -0.57}, "charges_of_unlike_sites_e": {"Mo1": 1.11, "Mo2": 0.65}, "mean_basin_volumes_Å3": {"Mo": 15.4, "Te": 31.1, "Se": 25.7}}, "structure": {"cell": {"a": 3.457, "c": 21.454}, "sites": [["Mo", "1a", 0, 0, 0], ["Mo", "2h", "1/3", "2/3", 0.3162], ["Te", "2g", 0, 0, 0.2311], ["Te", "2g", 0, 0, 0.4014], ["Se", "2h", "1/3", "2/3", 0.0751]], "relaxed_in": "r²SCAN+rVV10", "starting_structure": "a calculated one from the Alexandria database"}, "ground_state": {"method": "r²SCAN+rVV10", "program": "our DFT code", "energy_above_hull_meV_per_atom": 39, "magnetic_order": "none"}, "notes_on_the_results": {"notes": ["The remaining notes are on the crystal's structure and ground state.", "In r²SCAN+rVV10, a gap as narrow as this crystal's is often half the real one, or less."]}, "run_times": {"this_property": ["Our DFT code, r²SCAN+rVV10 single point with Bader charges (9 atoms, 242 k-points): 32 s on 4 vCPUs (AMD EPYC)."]}}